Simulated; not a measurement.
{"formula": "Pd3GaAs", "space_group": "Pmc2_1", "property": "plasma frequency and Fermi velocity", "method": {"name": "r²SCAN", "program": "The DFT code and BoltzTraP2 26.3.1", "known_error": "In our tests on 28 metals, its plasma frequencies missed the measured ones by 13% in the median and were mostly too high, most of all in the magnets Fe and FeSn, at 1.7 and 2.6 times the measured."}, "notes": ["BoltzTraP2 interpolated the bands from 510 irreducible k-points. The sums over the Fermi surface are at 300 K, without spin–orbit coupling. The plasma frequency is Drude's, unscreened. All electrons are taken to have one mean free path λ, which isn't calculated. Correlations that make electrons heavier are left out."], "structure": {"cell": {"a": 4.065, "b": 7.433, "c": 5.692}, "sites": [["Pd", "2a", 0, 0.0608, 0], ["Pd", "2a", 0, 0.3109, 0.3848], ["Pd", "2b", 0.5, 0.194, 0.7003], ["Ga", "2b", 0.5, 0.1449, 0.2509], ["As", "2a", 0, 0.3653, 0.8092]], "relaxed_in": "r²SCAN", "starting_structure": "a calculated one from the Alexandria database"}, "values": {"plasma_frequency_eV": 4.06, "rms_fermi_velocity_1e5_m_per_s": 5.48, "resistivity_times_mean_free_path_1e-16_ohm_m2": 17.3, "lowest_plasma_frequency_eV": 3.08, "highest_plasma_frequency_eV": 4.73, "resistivity_times_mean_free_path_along_best_axis_1e-16_ohm_m2": 13.3, "resistivity_times_mean_free_path_along_worst_axis_1e-16_ohm_m2": 27.1}, "ground_state": {"method": "r²SCAN", "program": "dft", "energy_above_hull_meV_per_atom": 92, "magnetic_order": "none"}, "notes_on_the_results": {"notes": ["The plasma frequency is 4.73 eV along a, 4.20 along c and 3.08 along b, with a root mean square of 4.06. On their own k-mesh, these sums have 0.36 states per eV and atom at the Fermi level.", "The resistivity times λ is 13.3 × 10⁻¹⁶ Ω m² along a, 16.4 along c and 27.1 along b, with a harmonic mean of 17.3."]}, "run_times": {"this_property": ["r²SCAN single point with band energies, 5 runs (10 atoms, 280 k-points): from 9 s (bands at 90 k-points) to 64 s (bands at 510 k-points) on 16 vCPUs, summing to 2.6 min.", "BoltzTraP2, band interpolation and Boltzmann transport, 3 runs (10 atoms, 5 bands): from 4 s (220 irreducible k-points) to 6 s (510 irreducible k-points) on 4 vCPUs (AMD EPYC), summing to 15 s.", "Together these used 43 vCPU-minutes."]}}